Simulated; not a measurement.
{"formula": "Na2Ni(SeO4)2·2H2O", "space_group": "P-1", "property": "lattice thermal conductivity", "of": {"temperature_K": 300}, "method": {"name": "the phonons' Boltzmann equation with three-phonon, four-phonon and isotope scattering but none by spins, and wave-like tunnelling between branches, on forces from r²SCAN+U", "program": "The DFT code, and phono3py 4.13, with our own scripts for the force constants, the four-phonon rates and the isotopes' scattering", "known_error": "In our test of r²SCAN near 300 K on 44 crystals that are bonded in three dimensions, it lay typically 13% above single crystals' measured values and 50% above polycrystals', and one in ten was off by a factor of 2. None of those was a metal or a magnet, or held hydrogen. Our first tests had four-phonon rates from the quartic constants alone. With this record's method, on r²SCAN's or r²SCAN+rVV10's forces from the DFT code, 68 crystals' conductivities near 300 K lay a median of 12% above their measured values, and missed them by a factor of 1.3 on average. Most of those have no molecular ion."}, "notes": ["The conductivity is a mean over directions, for the perfect lattice as it is at 0 K, whether or not that survives to this temperature.", "The force constants were fitted to the forces in 70 randomly displaced supercells, with Born charges found by perturbation theory with PBEsol+U, on the crystal as relaxed in that, with a U of 6.2 eV on Ni.", "The forces are those of the antiferromagnetic state that was calculated, at 0 K. Heat that the spins carry is left out, and so is their scattering of phonons. That scattering would lower the lattice's part, above all where the spins are disordered. In our test at 300 K, MnF₂, MnO and MnTe, and NiO and Fe₂O₃ with a U, came out at 0.7 to 1.4 times their measured conductivities, but Cr₂O₃ at 3.4 times.", "The strongest bonds set the cubic forces' share, which says little of a loosely held atom.", "The carriers' medians are weighted by the heat that each mode carries, and that of the free path needn't be the product of the other two. These medians follow whichever modes still carry the heat, so more scattering can raise them.", "The carriers' speed along a direction is only its part that way, and the figures that name no direction are of the mean.", "Branches are counted from the lowest at each wavevector.", "The phonons' mesh has 343 wavevectors, and a listed mode's share of the heat is that of all its equivalent wavevectors together. The modes nearest Γ also stand for the longer waves that the mesh misses, so their shares, and those of the lowest frequencies, depend on the mesh. The four-phonon rates are sampled at random, so the lifetime and share of a mode that is scattered mostly that way can be far off.", "Tunnelling between branches is in the conductivity, and is left out of the shares of the heat and of the medians.", "Hydrogen's zero-point motion is large, and its effect on the force constants is left out. In our test, r²SCAN gave LiH 1.5 times its measured conductivity, and NaH 3 times a pressed pellet's.", "An element's sites are numbered in the order in which the structure lists them.", "The heat capacity and the diffusivity too are the vibrations' alone.", "Wavevectors q are in the reciprocal axes of the conventional cell.", "The remaining notes are on the crystal's structure and ground state.", "In our tests on oxides of divalent Mn or Ni, the gap in r²SCAN with a U was mostly too narrow, by up to 1.8 eV.", "r²SCAN+U can choose the wrong magnetic order, or give one to a crystal that really has none."], "structure": {"cell": {"a": 5.49, "b": 5.918, "c": 7.148, "alpha": 108.65, "beta": 98.62, "gamma": 107.43}, "sites": [["Na", "2i", 0.3408, 0.7164, 0.2499], ["Ni", "1a", 0, 0, 0], ["H", "2i", 0.0835, 0.1523, 0.7053], ["H", "2i", 0.1385, 0.1245, 0.3886], ["Se", "2i", 0.3313, 0.669, 0.761], ["O", "2i", 0.0704, 0.9602, 0.2699], ["O", "2i", 0.0819, 0.6661, 0.8685], ["O", "2i", 0.2849, 0.367, 0.6285], ["O", "2i", 0.3504, 0.834, 0.617], ["O", "2i", 0.3956, 0.226, 0.0494]], "relaxed_in": "r²SCAN+U (U = 2.4 eV on Ni)", "starting_structure": "a measured one from the Crystallography Open Database"}, "values": {"conductivity_W_per_m_K": 2.2, "conductivity_by_axis_W_per_m_K": {"a": 2.9, "b": 2.2, "c": 1.5}, "principal_conductivities_W_per_m_K": [1.4, 2.2, 2.9], "isotopically_pure_conductivity_W_per_m_K": 2.2, "conductivity_in_100_nm_grains_W_per_m_K": 1.9, "conductivity_by_axis_within_one_100_nm_grain_W_per_m_K": {"a": 2.5, "b": 1.9, "c": 1.3}, "frequency_below_which_heat_is_carried_in_100_nm_grains_cm-1": {"50%": 65, "90%": 177}, "percent_of_heat_by_the_lowest_three_branches_in_100_nm_grains": 75, "lattice_thermal_diffusivity_mm2_per_s": 0.87, "isochoric_heat_capacity_MJ_per_m3_K": 2.51, "heat_carriers": {"median_free_path_nm": 12, "median_speed_km_per_s": 2.6, "median_lifetime_ps": 4.2, "percent_of_heat_capacity_that_carries_half_the_heat": 1.2}, "heat_carriers_along_the_best_direction": {"median_speed_km_per_s": 2.2, "median_lifetime_ps": 4.1, "percent_of_heat_capacity_that_carries_half_the_heat": 0.88}, "heat_carriers_along_the_worst_direction": {"median_speed_km_per_s": 1.7, "median_lifetime_ps": 4.6, "percent_of_heat_capacity_that_carries_half_the_heat": 0.54}, "frequency_below_which_heat_is_carried_cm-1": {"50%": 59, "90%": 154}, "percent_of_heat_by_frequency_cm-1": {"0 to 25": 9, "25 to 50": 26, "50 to 75": 33, "75 to 100": 12, "100 to 125": 5, "125 to 150": 3, "150 to 175": 2, "175 to 200": 2, "200 to 225": 2, "225 to 250": 1, "over 250": 5}, "percent_of_heat_by_branch": {"1": 29, "2": 27, "3": 23, "4": 3, "5": 2, "6": 1, "7 to 57": 16}, "modes_that_carry_the_most_heat": [{"branch": 3, "at": "q = (1/7, 0, −1/7)", "equivalent_wavevectors": 2, "frequency_cm-1": 50, "speed_km_per_s": 5.1, "lifetime_ps": 8.3, "percent_of_heat": 2.6}, {"branch": 1, "at": "q = (1/7, −1/7, 0)", "equivalent_wavevectors": 2, "frequency_cm-1": 24, "speed_km_per_s": 2.9, "lifetime_ps": 23, "percent_of_heat": 2.6}, {"branch": 2, "at": "q = (1/7, −1/7, 0)", "equivalent_wavevectors": 2, "frequency_cm-1": 29, "speed_km_per_s": 2.8, "lifetime_ps": 21, "percent_of_heat": 2.1}, {"branch": 3, "at": "q = (1/7, −1/7, 0)", "equivalent_wavevectors": 2, "frequency_cm-1": 58, "speed_km_per_s": 5.3, "lifetime_ps": 5.6, "percent_of_heat": 2.0}, {"branch": 3, "at": "q = (1/7, 0, 0)", "equivalent_wavevectors": 2, "frequency_cm-1": 49, "speed_km_per_s": 5.1, "lifetime_ps": 5.8, "percent_of_heat": 2.0}, {"branch": 3, "at": "q = (1/7, −1/7, 1/7)", "equivalent_wavevectors": 2, "frequency_cm-1": 59, "speed_km_per_s": 4.9, "lifetime_ps": 6.2, "percent_of_heat": 1.6}, {"branch": 3, "at": "q = (0, 0, 1/7)", "equivalent_wavevectors": 2, "frequency_cm-1": 36, "speed_km_per_s": 4.9, "lifetime_ps": 6.7, "percent_of_heat": 1.6}, {"branch": 3, "at": "q = (0, 1/7, −1/7)", "equivalent_wavevectors": 2, "frequency_cm-1": 44, "speed_km_per_s": 4.6, "lifetime_ps": 6.3, "percent_of_heat": 1.6}], "heat_capacity_weighted_anharmonic_linewidth_percent_of_frequency": 3.7, "that_linewidth_without_four_phonon_scattering_percent": 2.4, "cubic_forces_at_classical_thermal_displacements_percent_of_harmonic": 18, "four_phonon_percent_of_heat_carrying_phonons_scattering": 20, "tunnelling_percent_of_conductivity": 18}, "ground_state": {"method": "r²SCAN+U", "program": "dft", "energy_above_hull_meV_per_atom": 0, "magnetic_order": "antiferromagnetic"}, "notes_on_the_results": {"notes": ["The isotopes' scattering is by Tamura's formula, with each atom's density of modes from our own sum over 17,543 wavevectors, in place of phono3py's widths.", "The four-phonon rates are our own sum of the golden rule. Beside the quartic constants, their amplitude has the cubic ones in second order, which cancel much of the quartic term where stiff bonds swing. Here four-phonon scattering still gives much of the mean linewidth. Small errors in the fitted constants can spoil that cancellation, so the linewidth may be too high, and the conductivity too low.", "Resonances, which the three-phonon rates already count, are subtracted from the four-phonon ones, and a rate that then falls below zero is set to zero.", "The direction of the lowest principal value lies 12° from c.", "The conductivity would be 24% higher without four-phonon scattering, and 1% higher in the relaxation-time approximation.", "Our own correction for the longest sound waves, which phono3py's mesh samples poorly, gives 12% of the conductivity.", "The grains' walls are taken to scatter every phonon. The conductivity in grains includes 0.40 W/(m K) of tunnelling, which was calculated again with the walls' scattering added to the modes' widths. The values by axis within one grain include tunnelling.", "Tunnelling isn't calculated again for the mean values without four-phonon scattering and with one isotope of each element, but is held at 0.40 W/(m K).", "By the fitted force constants, the lowest optical mode at Γ is 84 cm⁻¹, with 47% of its kinetic energy on O (18% on O3 and 12% on O4), 40% on Se and 12% on Na; and the lowest mode of the waves that double the cell, at q = (0, 1/2, 1/2), is 47 cm⁻¹, moving the atoms mostly along a, with 39% of its kinetic energy on O (20% on O5 and 11% on O2), 38% on Se and 18% on Ni. A mode can be low because its atoms are heavy, so these shares needn't show which atom is held most loosely.", "A separate calculation of its harmonic spectrum, by frozen waves, found no imaginary mode at its own wavevectors."]}, "run_times": {"this_property": ["Drawing of randomly displaced supercells: 5 s on 4 vCPUs (AMD EPYC).", "r²SCAN+U single point, 74 runs (spin-polarised): from 15 s (114 atoms, 2 k-points) to 1.7 min (190 atoms, 6 k-points) on 16 vCPUs, summing to 53 min.", "PBEsol+U single point, 2 runs (38 atoms, spin-polarised): 11 s (30 k-points) and 27 s (112 k-points) on 16 vCPUs (AMD EPYC).", "PBEsol+U relaxation (38 atoms, 30 k-points, spin-polarised, 7 steps): 26 s on 16 vCPUs (AMD EPYC).", "PBEsol+U single point with band energies, 2 runs (38 atoms, 112 k-points, spin-polarised): 31 s (bands at 29 k-points) and 61 s (bands at 117 k-points) on 16 vCPUs (AMD EPYC).", "PBEsol+U DFPT permittivity and Born charges with their ground state (38 atoms, 24 k-points, further k-points of its own for the field's response, spin-polarised): 69 s on 16 vCPUs (AMD EPYC).", "phono3py and our own script, phonon Boltzmann transport with three-phonon scattering and randomly sampled four-phonon processes, after a fit of force constants to given forces (19 atoms, 343 three-phonon q-points): 27 min on 16 vCPUs (Intel Xeon).", "Together these used 22 vCPU-hours."]}}